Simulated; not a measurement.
{"formula": "K2NdP2S7", "space_group": "P2_1/c", "property": "effective masses", "method": {"name": "r²SCAN+rVV10 without spin–orbit coupling or phonons, as the bare bands' conductivity masses, averaged over each edge's carriers at 300 K", "program": "Our DFT code and BoltzTraP2 26.3.1", "known_error": "We have no test with 4f electrons in the core, and in our tests against HSE06 with spin–orbit coupling, r²SCAN's mean masses were 8% off for the electrons of 12 semiconductors and 13% off for the holes of nine, which were mostly too light."}, "notes": ["A carrier's mass is the harmonic mean over directions.", "The distance to the next band is the least at one k-point, among the states within 0.1 eV of the edge.", "Real 4f levels, which are left out, can lie within the gap, and then take the place of a band edge.", "Coordinates of k are in the reciprocal axes of the conventional cell.", "The remaining notes are on the crystal's structure and ground state.", "Nd is calculated as trivalent, with its 4f electrons held in the core, so their moment and levels are left out. Its PAW file is pslibrary's, regenerated with an added f projector that was set by agreement with VASP.", "The gap in r²SCAN+rVV10 is usually too narrow, but the 4f levels that are left out, above all Pr's and Tb's, can really lie inside a wide gap, and make the real one narrower still."], "caution": "The crystal's structure or ground state is in some doubt; see the notes after the results.", "values": {"electron_mass_mₑ": 1.3, "electron_masses_by_direction_mₑ": {"along b": 0.63, "normal to the bc plane": 1.6, "along c": 6.7}, "electron_density_of_states_mass_mₑ": 2.0, "effective_density_of_conduction_states_at_300_K_per_cm3": 6.9e+19, "conduction_bottom_at": "near k = (0.46, 0, −0.61)", "distance_to_the_next_conduction_band_eV": 0.0, "hole_mass_mₑ": 1.8, "hole_masses_by_direction_mₑ": {"along b": 1.0, "at 22° from [101]": 1.8, "at 23° from [10−1]": 11}, "hole_density_of_states_mass_mₑ": 3.1, "effective_density_of_valence_states_at_300_K_per_cm3": 1.4e+20, "valence_top_at": "near k = (0.46, 0, −0.61)", "distance_to_the_next_valence_band_eV": 0.0}, "structure": {"cell": {"a": 8.94, "b": 6.816, "c": 20.722, "beta": 107.63}, "sites": [["K", "4e", 0.1599, 0.0277, 0.3092], ["K", "4e", 0.2497, 0.5068, 0.4918], ["Nd", "4e", 0.339, 0.0295, 0.6506], ["P", "4e", 0.0411, 0.0081, 0.455], ["P", "4e", 0.4283, 0.5137, 0.3315], ["S", "4e", 0.041, 0.2396, 0.5991], ["S", "4e", 0.0688, 0.7439, 0.0986], ["S", "4e", 0.2111, 0.0112, 0.7622], ["S", "4e", 0.2745, 0.0302, 0.4936], ["S", "4e", 0.4131, 0.072, 0.2204], ["S", "4e", 0.4345, 0.7446, 0.394], ["S", "4e", 0.4803, 0.2273, 0.8918]], "relaxed_in": "r²SCAN+rVV10", "starting_structure": "a measured one from the Crystallography Open Database"}, "ground_state": {"method": "r²SCAN+rVV10", "program": "our DFT code", "energy_above_hull_meV_per_atom": 0, "magnetic_order_without_4f_moments": "none"}, "notes_on_the_results": {"notes": ["The remaining notes are on the crystal's structure and ground state.", "Learned potentials relaxed some other structures of this formula and put them higher, and DFT didn't calculate them, so one may still be lower."]}, "run_times": {"this_property": ["Our DFT code, r²SCAN+rVV10 single point with band energies, 7 runs (48 atoms, 8 k-points): from 11 s (bands at 2 k-points) to 3.4 min (bands at 320 k-points) on 16 vCPUs (AMD EPYC), summing to 9.0 min.", "BoltzTraP2, band interpolation and Boltzmann transport (48 atoms, 14 bands, 365 irreducible k-points): 13 s on 4 vCPUs (AMD EPYC).", "Together these used 2.4 vCPU-hours."]}}